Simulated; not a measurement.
{"formula": "CaPd6Zn5", "space_group": "Cmmm", "property": "plasma frequency and Fermi velocity", "method": {"name": "r²SCAN", "program": "The DFT code and BoltzTraP2 26.3.1", "known_error": "In our tests on 28 metals, its plasma frequencies missed the measured ones by 13% in the median and were mostly too high, most of all in the magnets Fe and FeSn, at 1.7 and 2.6 times the measured."}, "notes": ["BoltzTraP2 interpolated the bands from 551 irreducible k-points. The sums over the Fermi surface are at 300 K, without spin–orbit coupling. The plasma frequency is Drude's, unscreened. All electrons are taken to have one mean free path λ, which isn't calculated. Correlations that make electrons heavier are left out."], "values": {"plasma_frequency_eV": 5.56, "rms_fermi_velocity_1e5_m_per_s": 8.79, "resistivity_times_mean_free_path_1e-16_ohm_m2": 14.7, "lowest_plasma_frequency_eV": 4.64, "highest_plasma_frequency_eV": 6.76, "resistivity_times_mean_free_path_along_best_axis_1e-16_ohm_m2": 10.3, "resistivity_times_mean_free_path_along_worst_axis_1e-16_ohm_m2": 19.3}, "structure": {"cell": {"a": 4.126, "b": 12.489, "c": 6.97}, "sites": [["Ca", "2a", 0, 0, 0], ["Pd", "4l", 0, 0.5, 0.2729], ["Pd", "8n", 0, 0.1713, 0.2659], ["Zn", "2d", 0, 0, 0.5], ["Zn", "4i", 0, 0.3238, 0], ["Zn", "4j", 0, 0.3351, 0.5]], "relaxed_in": "r²SCAN", "starting_structure": "a calculated one from the Alexandria database"}, "ground_state": {"method": "r²SCAN", "program": "dft", "energy_above_hull_meV_per_atom": 60, "magnetic_order": "none"}, "notes_on_the_results": {"notes": ["The plasma frequency is 6.76 eV along c, 5.06 along b and 4.64 along a, with a root mean square of 5.56. On their own k-mesh, these sums have 0.23 states per eV and atom at the Fermi level.", "The resistivity times λ is 10.3 × 10⁻¹⁶ Ω m² along c, 18.2 along b and 19.3 along a, with a harmonic mean of 14.7."]}, "run_times": {"this_property": ["r²SCAN single point with band energies, 5 runs (12 atoms, 240 k-points): from 10 s (bands at 88 k-points) to 27 s (bands at 320 k-points) on 16 vCPUs (AMD EPYC), summing to 96 s.", "BoltzTraP2, band interpolation and Boltzmann transport, 3 runs (12 atoms, 5 bands): from 10 s (88 irreducible k-points) to 14 s (204 irreducible k-points) on 4 vCPUs (Intel Xeon), summing to 36 s.", "Together these used 28 vCPU-minutes."]}}